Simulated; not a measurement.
{"formula": "SrGaSbO", "space_group": "P6_3mc", "property": "Seebeck coefficient against doping and temperature", "of": {"carriers": "holes"}, "method": {"name": "Boltzmann equation at a constant relaxation time, on HSE06's bands with spin–orbit coupling, as our own script fitted them to its levels and r²SCAN's", "program": "The DFT code and BoltzTraP2 26.3.1", "known_error": "In our only tests with gaps over 1 eV in r²SCAN, on three oxides and TiCoSb, whose gaps reach 2.2 eV, it fell short of all 14 measured coefficients, typically by a third. Our checks add no k-points between the lines that a note describes, so a value can occasionally be off by several times what they show, above all where many bands cross near an edge, as in a supercell."}, "notes": ["Each mass is that of one parabolic band with as many holes and the same conductivity or Seebeck coefficient.", "While one sign of carrier conducts, the coefficient depends on how the relaxation time changes with energy, and not on its length. The second set of values has scattering in proportion to the density of states, which in doped crystals missed measurements by more, nearly always falling short, and sometimes had the wrong sign.", "Doping only moves the Fermi level in the static crystal's bands, which is crude at 10²¹ per cm³. Phonon drag and polarons are left out, and whether the crystal can be so doped or so heated isn't calculated.", "The remaining notes are on the crystal's structure and ground state.", "The gap in r²SCAN is typically 20 to 30% too narrow, by our tests.", "With spin–orbit coupling a gap in r²SCAN is usually too narrow, so it needn't be nearer the real one than the gap without."], "caution": "Some of these results are doubtful; see the notes after them.", "values": {"net_doping_per_cm3": [1e+18, 1e+19, 1e+20, 1e+21], "seebeck_coefficient_microvolt_per_K": {"300 K": [373, 189, 61, null], "600 K": [473, 279, 111, null], "900 K": [531, 335, 155, null]}, "seebeck_coefficient_with_scattering_by_density_of_states_microvolt_per_K": {"300 K": [311, 128, 27, null], "600 K": [405, 212, 59, null], "900 K": [462, 267, 93, null]}, "seebeck_coefficient_by_axis_microvolt_per_K": {"a": {"300 K": [373, 189, 62, null], "600 K": [473, 280, 112, null], "900 K": [531, 335, 156, null]}, "c": {"300 K": [358, 169, null, null], "600 K": [445, 251, null, null], "900 K": [508, 313, null, null]}}, "conductivity_over_relaxation_time_1e18_per_ohm_m_s": {"300 K": [0.13, 1.3, 9.5, null], "600 K": [0.11, 1.0, 8.5, null], "900 K": [0.089, 0.87, 7.4, null]}, "conductivity_over_relaxation_time_by_axis_1e18_per_ohm_m_s": {"a": {"300 K": [0.2, 1.9, 14, null], "600 K": [0.16, 1.6, 13, null], "900 K": [0.13, 1.3, 11, null]}, "c": {"300 K": [0.0067, 0.061, 0.3, null], "600 K": [0.0045, 0.042, null, null], "900 K": [0.0033, 0.032, null, null]}}, "undoped_seebeck_coefficient_microvolt_per_K": {"900 K": -55}, "undoped_seebeck_coefficient_with_scattering_by_density_of_states_microvolt_per_K": {"900 K": 581}, "undoped_seebeck_coefficient_by_axis_microvolt_per_K": {"a": {"900 K": -50}, "c": {"900 K": null}}, "undoped_conductivity_over_relaxation_time_1e18_per_ohm_m_s": {"900 K": 0.0012}, "undoped_conductivity_over_relaxation_time_by_axis_1e18_per_ohm_m_s": {"a": {"900 K": 0.0018}, "c": {"900 K": 6.4e-05}}, "undoped_carriers_of_each_sign_per_cm3": {"900 K": 6800000000000000.0}, "fermi_level_below_the_valence_band_top_eV": {"300 K": [-0.05, 0.03, 0.16, null], "600 K": [-0.16, -0.03, 0.14, null], "900 K": [-0.29, -0.11, 0.1, null]}, "conductivity_mass_in_electron_masses": {"300 K": [0.21, 0.22, 0.3, null], "600 K": [0.26, 0.27, 0.33, null], "900 K": [0.32, 0.32, 0.38, null]}, "seebeck_mass_in_electron_masses": {"300 K": [0.39, 0.4, 0.45, null], "600 K": [0.43, 0.43, 0.44, null], "900 K": [0.45, 0.45, 0.46, null]}, "highest_power_factor_over_relaxation_time_1e10_W_per_m_K2_s": {"300 K": 5.0, "600 K": 12, "900 K": 23}, "doping_at_that_power_factor_per_cm3": {"300 K": 3e+19, "600 K": 5e+19, "900 K": 9e+20}, "seebeck_coefficient_at_that_power_factor_microvolt_per_K": {"300 K": 127, "600 K": 157, "900 K": 75}, "with_a_coefficient_of_at_least_100_microvolt_per_K": {"highest_power_factor_over_relaxation_time_1e10_W_per_m_K2_s": {"900 K": 18}, "doping_at_that_power_factor_per_cm3": {"900 K": 9e+19}, "seebeck_coefficient_at_that_power_factor_microvolt_per_K": {"900 K": 161}}, "gap_of_these_bands_eV": 1.49}, "structure": {"cell": {"a": 4.216, "c": 12.336}, "sites": [["Sr", "2b", "1/3", "2/3", 0], ["Ga", "2a", 0, 0, 0.2012], ["Sb", "2b", "1/3", "2/3", 0.2857], ["O", "2a", 0, 0, 0.0501]], "relaxed_in": "r²SCAN", "starting_structure": "a guess, made by putting other elements into another crystal's structure, and relaxing or resizing it with learned potentials"}, "ground_state": {"method": "r²SCAN", "program": "dft", "energy_above_hull_meV_per_atom": 7, "magnetic_order": "none"}, "notes_on_the_results": {"notes": ["The bands are r²SCAN's, corrected by a fit to HSE06's own levels at 39 k-points. Near the edges the fit misses a point that is left out of it by about 1 meV, on average.", "The bands have a gap of 1.49 eV, against a gap of 1.19 eV in r²SCAN with spin–orbit coupling.", "The sums count the calculated bands' states within 1.2 eV of the band edges, with BoltzTraP2's limit on the Fermi function's argument (fd._FD_XMAX) set to 60. For the second set, our script finds the mean squared velocity at each energy in bins of 0.005 meV, on up to eight randomly shifted k-meshes.", "BoltzTraP2 interpolated the bands from 345 k-points that symmetry leaves distinct, and misses further points near the edges by about 1 meV. The crystal's lattice planes lie up to 12.3 Å apart, so each k-point near a band edge was put on a line of 12 across the zone, at right angles to those planes. As a check, the sums were repeated with lines of half as many, and with a Fourier series that is smoother from one line to the next, each time with other random shifts. That changes the given tables of Seebeck coefficients and conductivities by 5% or less, with a coefficient's size taken as at least 86 μV/K and at most 500. Any that it changes by over 5%, or doesn't give, is null, as is an axis's coefficient wherever its conductivity is. So is any mass or power factor that rests on one, or itself changes by over 10%, or whose best doping isn't settled.", "The undoped values hang on the gap, and the coefficient above all on the assumption that electrons and holes have the same relaxation time. At 900 K the two sets disagree even in its sign, so the bands alone don't settle it. At 900 K they hold only for a perfect crystal, since a real one's defects can outnumber so few carriers. At 300 and 600 K so few carriers cross the gap that they aren't given.", "A Seebeck coefficient is also null where the Fermi level would lie over 0.5 eV beyond the gap, which wasn't calculated.", "The values without an axis are for grains of all orientations side by side. It can conduct under 5% as well along c as it does at best, so the coefficient there is of little use, and a few carriers of the other sign can set it.", "The highest power factor is sought among the dopings of 10¹⁷ to 10²¹ per cm³ that give the coefficient the carriers' own sign, and leave the Fermi level within 0.5 eV of the gap. At 900 K it is still rising at one of those limits. At 900 K its coefficient is under 100 μV/K in size, so the carriers' own conduction of heat would leave a poor thermoelectric.", "The remaining notes are on the crystal's structure and ground state.", "The crystal lies 7 meV per atom above another structure of this formula, one from our own calculations in space group R3m."]}, "run_times": {"this_property": ["r²SCAN+SOC single point with band energies, 4 runs (8 atoms, 72 k-points): from 12 s (bands at 24 k-points) to 29 s (bands at 74 k-points) on 16 vCPUs (AMD EPYC), summing to 83 s.", "r²SCAN+SOC single point with band energies, 2 runs (8 atoms, 72 k-points): 22 s (bands at 8 k-points) and 27 s (bands at 14 k-points) on 4 vCPUs (AMD EPYC).", "Gaussian-process model of a hybrid's correction to the bands, 3 runs: 1 to 2 s each on 4 vCPUs, summing to 4 s.", "HSE06+SOC single point with band energies, 2 runs (8 atoms, 32 k-points, light settings): 2.5 min (bands at 13 k-points) and 4.2 min (bands at 18 k-points) on 16 vCPUs (AMD EPYC).", "r²SCAN+SOC single point with band energies (8 atoms, 72 k-points, bands at 135 k-points): 79 s on 16 vCPUs (Intel Xeon).", "BoltzTraP2, band interpolation and Boltzmann transport, 3 runs (8 atoms, 16 bands): from 31 s (345 irreducible k-points) to 43 s (303 irreducible k-points) on 4 vCPUs (AMD EPYC), summing to 1.9 min.", "Together these used 2.7 vCPU-hours."]}}